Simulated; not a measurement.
{"formula": "BaV2(P2O7)2", "space_group": "C2/c", "property": "band gap", "method": {"name": "HSE06, without phonons or spin–orbit coupling", "program": "dft", "known_error": "In our tests on seven magnetic oxides of Ti or V, HSE06's gap was 0.9 to 2.2 eV wider than the measured one."}, "notes": ["Excitations within a partly filled d shell can absorb light far below this gap.", "Coordinates of k are in the reciprocal axes of the conventional cell.", "The remaining notes are on the crystal's structure and ground state.", "A real form can lie above another if it is made at high pressure or temperature. DFT can also misrank two forms, as r²SCAN puts rutile above anatase, and hcp Co above bcc.", "r²SCAN+U can choose the wrong magnetic order, or give one to a crystal that really has none."], "caution": "The crystal's structure or ground state is in some doubt; see the notes after the results.", "values": {"band_gap_eV": 3.2, "gap_type": "direct", "valence_top_at": "Γ", "conduction_bottom_at": "Γ", "least_direct_gap_eV": 3.2, "sizes_of_the_largest_moments_within_atomic_spheres_μB": {"V": 1.55}}, "structure": {"cell": {"a": 10.663, "b": 10.467, "c": 9.731, "beta": 102.7}, "sites": [["Ba", "4c", 0.25, 0.25, 0], ["V", "4a", 0, 0, 0], ["V", "4e", 0, 0.4512, 0.25], ["P", "8f", 0.0603, 0.3107, 0.5568], ["P", "8f", 0.2192, 0.0436, 0.2999], ["O", "8f", 0.0232, 0.1741, 0.5819], ["O", "8f", 0.0328, 0.4006, 0.8915], ["O", "8f", 0.0669, 0.3342, 0.4054], ["O", "8f", 0.1294, 0.0831, 0.164], ["O", "8f", 0.153, 0.0085, 0.4175], ["O", "8f", 0.1828, 0.4407, 0.2098], ["O", "8f", 0.1999, 0.3264, 0.6561]], "relaxed_in": "r²SCAN+U (U = 1 eV on V)", "starting_structure": "a measured one from the Crystallography Open Database"}, "ground_state": {"method": "r²SCAN+U", "program": "dft", "energy_above_hull_meV_per_atom": 6, "band_gap_eV": 1.52, "magnetic_order": "ferrimagnetic"}, "notes_on_the_results": {"notes": ["Both edges belong to the majority spin.", "The valence bands are as high at the zone-boundary point k = (0.5, 0.5, 0), to within 0.01 eV.", "The remaining notes are on the crystal's structure and ground state.", "The crystal lies 6 meV per atom above another structure of this formula, one from the Materials Project in space group P-1."]}, "run_times": {"this_property": ["HSE06 single point with band energies (42 atoms, 18 k-points, bands at 7 k-points, spin-polarised): 2.5 min on 32 vCPUs (AMD EPYC)."]}}